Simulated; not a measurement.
{"formula": "BaBi2F12", "space_group": "P-1", "property": "band gap under pressure", "method": {"name": "r²SCAN+rVV10, from cells of slightly less and more volume with the shape and atoms relaxed, at 0 K", "program": "dft", "known_error": "In our tests of r²SCAN on nine mostly stiff crystals without moments, the gap's dE/d ln V was on average 1.0 eV from the measured one and its dE/dP 7 meV per GPa, though a soft crystal's error per GPa can be many times that."}, "notes": ["Its molecules, chains or layers are only weakly bound to one another, so the modulus, and any slope per GPa, is rough.", "The slopes leave out spin–orbit coupling, which can change them.", "The remaining notes are on the crystal's structure and ground state.", "The gap of a halide in r²SCAN+rVV10 is typically 25 to 35% too narrow, by our tests."], "caution": "The crystal's structure or ground state is in some doubt; see the notes after the results.", "values": {"gap_slope_with_pressure_meV_per_GPa": -45.9, "gap_slope_with_log_volume_eV": 1.33, "least_direct_gap_slope_with_log_volume_eV": 1.28, "hydrostatic_bulk_modulus_GPa": 29.1}, "structure": {"cell": {"a": 4.957, "b": 4.97, "c": 9.002, "alpha": 102.12, "beta": 91.42, "gamma": 97.22}, "sites": [["Ba", "1a", 0, 0, 0], ["Bi", "2i", 0.4047, 0.3083, 0.7122], ["F", "2i", 0.1116, 0.4605, 0.8519], ["F", "2i", 0.1667, 0.9466, 0.7056], ["F", "2i", 0.2351, 0.406, 0.5352], ["F", "2i", 0.2933, 0.8642, 0.3908], ["F", "2i", 0.3693, 0.3193, 0.2177], ["F", "2i", 0.4555, 0.7808, 0.0888]], "relaxed_in": "r²SCAN+rVV10", "starting_structure": "a guess, made by putting other elements into another crystal's structure, and relaxing or resizing it with learned potentials"}, "ground_state": {"method": "r²SCAN+rVV10", "program": "dft", "energy_above_hull_meV_per_atom": 0, "band_gap_eV": 3.42, "band_gap_with_spin_orbit_eV": 3.46, "magnetic_order": "none"}, "notes_on_the_results": {"notes": ["With 2% less and more volume (steps of 0.02 in ln V), and the shape and atoms relaxed, the pressure changes by +0.63 and −0.53 GPa, which is a bulk modulus of 29.1 GPa. Each 1% of volume changes a by 0.33%, b by 0.31% and c by 0.34%, and the angles too.", "The r²SCAN+rVV10 gap changes by −27 meV when squeezed and by +27 meV when stretched, so dE/d ln V is 1.33 eV and dE/dP is −45.9 meV per GPa.", "The least direct gap changes by −26 meV when squeezed and by +25 meV when stretched, so its dE/d ln V is 1.28 eV and its dE/dP is −43.9 meV per GPa.", "The remaining notes are on the crystal's structure and ground state.", "Learned potentials relaxed some other structures of this formula and put them higher, and DFT didn't calculate them, so one may still be lower."]}, "run_times": {"this_property": ["r²SCAN+rVV10 relaxation in a fixed cell, 9 runs (15 atoms, 192 k-points): from 15 s (1 step) to 59 s (5 steps) on 16 vCPUs (AMD EPYC), summing to 5.1 min.", "r²SCAN+rVV10 single point with band energies, 3 runs (15 atoms): from 10 s (50 k-points, bands at 52 k-points) to 12 s (48 k-points, bands at 53 k-points) on 16 vCPUs (AMD EPYC), summing to 33 s.", "Together these used 91 vCPU-minutes."]}}